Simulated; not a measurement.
{"material": "amorphous Ga₂₃Ge₁₀Se₅₄S₁₃", "nominal_atomic_percent": {"Ga": 23.0, "Ge": 10.0, "S": 13.0, "Se": 54.0}, "how_its_cells_were_made": "A learned potential (a NEP) cooled 6 melts of about 100 atoms (starting temperature 1200 K) at 0.7 K/ps, under 0.3 GPa, and another, PET-MAD, annealed them. VASP, in r²SCAN+rVV10 without spin, then relaxed each glass's atoms and volume at 0 K. The melts were cooled under a load, which was chosen to bring six trial glasses near their measured densities. So fast a quench leaves more disorder than a real glass has, and the composition may really crystallise or unmix.", "cells": 6, "density": {"method": "The volume that VASP's r²SCAN+rVV10 gave after the learned potential's quench.", "known_error": "It was about 4% under the measured density in 32 chalcogenide glasses and films.", "g_per_cm3": 4.23}, "thermal_conductivity": {"method": "Calculated by the harmonic theory of Allen and Feldman, in r²SCAN+rVV10 without spin, by our plane-wave PAW DFT code. That relaxed each cell's atoms again at its volume, to 0.003 eV/Å, and found its force constants by perturbation theory, at 420 eV and Γ. They were interpolated to 4×4×4 wavevectors, with the long-ranged forces of the Born charges. Those forces are left out in cells 1, 2 and 4, where the filled and empty levels at that k-point, which may be a defect's, lie within 0.5 eV, and the levels there are smeared by 0.05 eV. A mode's diffusivity sums its couplings to the others by the heat flux, and we gave that sum's delta function a Gaussian's standard deviation of 0.46 to 0.49 meV, which is four spacings of the lower half of the modes. The modes have Bose–Einstein statistics, and the structure is frozen at every temperature. Anharmonicity, the long free paths of sound waves, any electrons' heat and a film's interfaces are left out.", "known_error": "It usually reads low, and it failed its check on changes. For about 35 chalcogenide glasses and films at room temperature, it gave a median of about 0.75 of the measured value, and 0.6 to 1.15 for eight in ten. Most bulk selenides read about 0.7, as did Ge₂Sb₂Te₅, the best-measured film, while one laboratory's films and two Te-rich glasses mostly read high. It followed the changes among bulk Ge–Ga–Se glasses, but among like tellurides it did worse than assuming none. Other temperatures are unchecked, and many such glasses soften or crystallise below 600 K.", "numerical_tests": "In tests on about ten chalcogenide cells, another k-point moved the value at 300 K by up to 4%, and the recommended 500 eV by about 1% at most. Leaving out the Born charges' forces lowered it by 2 to 6%. VASP's force constants, with our own sum, gave 7% more in one cell. Twice the atoms moved GeSe₂'s by −1 ± 3%.", "at_300_k_w_per_m_k": 0.18, "its_standard_error_over_the_cells": 0.004, "by_cell_at_300_k_w_per_m_k": {"1": 0.171, "2": 0.192, "3": 0.165, "4": 0.181, "5": 0.184, "6": 0.186}, "thermal_diffusivity_at_300_k_mm2_per_s": 0.128, "by_temperature_w_per_m_k": {"100 K": 0.158, "150 K": 0.17, "200 K": 0.175, "250 K": 0.178, "300 K": 0.18, "400 K": 0.182, "500 K": 0.182, "600 K": 0.183}}, "minimum_thermal_conductivity": {"method": "Cahill and Pohl's formula, for comparison, with the speeds of sound from Voigt's averages of VASP's r²SCAN+rVV10 elastic constants. For those a learned potential proposed how the ions follow a strain.", "known_error": "It reads high. For about 35 chalcogenides, the value at 300 K was a median 1.3 times the measured one, and 1.1 to 2.1 for eight in ten. Such cells' Young's moduli average about 14% under the measured ones, so the speeds are probably a little low.", "longitudinal_and_transverse_speeds_km_per_s": [2.78, 1.57], "at_300_k_w_per_m_k": 0.35, "at_high_temperature_w_per_m_k": 0.36}, "thermodynamics": {"method": "Our harmonic sums over the same r²SCAN+rVV10 modes of our DFT code, at constant volume.", "known_error": "They weren't checked against measurements. They leave out anharmonicity, expansion, the glass transition and the configurational entropy.", "heat_capacity_j_per_g_k": {"100 K": 0.227, "150 K": 0.28, "200 K": 0.308, "250 K": 0.323, "300 K": 0.332, "400 K": 0.342, "500 K": 0.347, "600 K": 0.349}, "vibrational_entropy_at_300_k_j_per_k_and_mole_of_atoms": 37.2, "zero_point_energy_mev_per_atom": 30.9}, "vibrations": {"method": "Our sums over the same harmonic r²SCAN+rVV10 modes and Allen–Feldman diffusivities of our DFT code, with the cells pooled. A participation ratio is 1 where all atoms share a mode's energy equally.", "known_error": "They weren't checked against measurements. In four cells of various glasses, VASP's wavenumbers agreed within about 5 cm⁻¹ (root mean square). So small a cell describes the lowest band poorly, and overstates a localised mode's participation ratio.", "columns": ["per cent of the modes", "their mean diffusivity in mm²/s", "per cent of the conductivity at 300 K", "their mean participation ratio at Γ", "per cent of the infrared intensity at Γ, by the Born charges of cells 3, 5 and 6"], "by_wavenumber_per_cm": {"0 to 50": [10.8, 0.388, 34.9, 0.4, 0.9], "50 to 100": [25.0, 0.197, 40.8, 0.46, 5.4], "100 to 150": [15.5, 0.104, 13.1, 0.36, 7.8], "150 to 200": [11.2, 0.033, 3.0, 0.16, 12.6], "200 to 250": [12.9, 0.035, 3.5, 0.18, 19.2], "250 to 300": [13.6, 0.038, 3.7, 0.17, 25.0], "300 to 350": [6.3, 0.017, 0.7, 0.07, 13.6], "350 to 400": [3.1, 0.01, 0.2, 0.03, 10.8], "400 to 450": [1.6, 0.003, 0.0, 0.02, 4.5]}}, "dielectric_response": {"method": "Perturbation theory in r²SCAN+rVV10 by our DFT code, on one shifted k-point, with the ions' part from the harmonic modes at Γ. One soft mode can dominate that part in a cell, so these are medians over cells 3, 5 and 6.", "known_error": "These weren't checked against measurements, and defect levels in a quenched cell's gap can inflate them. In 99 chalcogenide cells the electronic constant was a median 6% above that of a method in VASP, and the static one 9%. In cell 5, the program warned that the k-points may be too few for this response.", "electronic_dielectric_constant": 6.66, "static_dielectric_constant": 10.8, "mean_born_charges_e": {"Ga": 2.41, "Ge": 2.55, "S": -1.61, "Se": -1.1}}, "run_times": ["r²SCAN+rVV10 relaxation, perturbation theory and Allen–Feldman sums in our DFT code, 3 runs (98 to 102 atoms): 2,760 to 3,144 s each on 16 vCPUs (AMD EPYC).", "r²SCAN+rVV10 relaxation, perturbation theory with a field and Allen–Feldman sums in our DFT code, 3 runs (98 to 102 atoms): 2,948 to 3,146 s each on 16 vCPUs (AMD EPYC)."]}